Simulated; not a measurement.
{"defect": "interstitial O", "place": "1.8 Å into the Si₀.₇₅Ge₀.₂₅ from interface 1, strained Si₀.₇₅Ge₀.₂₅(110) under SiO₂", "stack": "SiO₂ on strained Si₀.₇₅Ge₀.₂₅(110)", "series": ["interstitial O in a stack of SiO₂ on strained Si₀.₇₅Ge₀.₂₅(110), by its depth at interface 1, strained Si₀.₇₅Ge₀.₂₅(110) under SiO₂"], "model": "The clean cell has 231 atoms and is 10.9 × 11.5 Å in the plane. It repeats 19 Å of Si₀.₇₅Ge₀.₂₅ and 12 Å of amorphous SiO₂, with no vacuum. In the plane the Si₀.₇₅Ge₀.₂₅ has r²SCAN's lattice constant of Si (a = 5.444 Å). The alloy has its share of Ge in each plane, at random, but its atoms that bond to the film's anions are all Si, and so are those that bear H. Its band edges are those of a 16-atom cell, which in r²SCAN lay within 0.06 eV (about 10% of the gap) of the mean of six random 64-atom ones. The film is one small, fully bonded network of about 2.3 g/cm³, which stands in for the glass. The channel's atoms with one, two and three bonds to O number 10, 1 and 0 at interface 1, and 10, 0 and 0 at interface 2. The cell has the bonds of a model of SiO₂ on Si(110). That is one of 48 networks that were annealed by switching bonds under a model of springs, with six H atoms on chosen sorts of site. The learned potential PET-MAD relaxed the lowest, and r²SCAN chose among eight for a low energy, a clean gap, a small field in the channel and a usual density. The cell was aged until 47 anneals and pushes with PET-MAD proposed nothing that r²SCAN put 0.01 eV lower. r²SCAN then relaxed its atoms and its period. A real interface has many local structures, and this is only one.", "method": "Plane-wave PAW DFT in our DFT code, with waves that fade out about a cutoff of 510 eV and end at 561, the one k-point (¼, ¼, ¼) and 0.01 eV of Gaussian smearing. The meta-GGA r²SCAN and the screened hybrid HSE06 each relaxed all the atoms, at a fixed lattice. The learned potential PET-MAD, which knows no charge, relaxed 72 starts near this site and proposed 32 forms. Rough neutral single points, and then the relaxed states' orbitals, suggested which charges could be stable with the Fermi level between about -1.6 and 2.5 eV on HSE06's scale below. No charge past ±4 was tried, nor past ±2 in a cell that differs from the clean one only by an O atom or an added H. r²SCAN relaxed the likeliest forms, and some that were built by rule, with the charge +1, 0, −1 or −2. In each charge that it held, it also relaxed any new form among the lowest two that another learned potential found from those forms and 32 or more distortions. That search had two rounds, whose starts and forms are counted together, repeats included. The second had more and other distortions, and handed up to twice as many forms to r²SCAN. HSE06 relaxed the lowest of them and further starts, with the charge +1, 0, −1 or −2. Each charge's lowest state was then solved again, in every functional, with a free spin and a search for lower electronic states. A charge counts only if it stays at the defect. Its periodic images are removed by this study's own solution of Komsa and Pasquarello's model, with a Gaussian charge and a fitted dipole between layers of calculated permittivity, lined up at the far atoms. As a check, HSE06 relaxed each state again in a cell of twice the area, without that search. A layer's band edges are calculated apart, in the same functional on a k-mesh, and lined up by the potential at its inner atoms. They are the bulk material's, and lack a thin layer's confinement, though a monolayer's are those of the lone sheet. A crystal's have r²SCAN's shift from spin–orbit coupling, which nothing else has, and a glass's lie in the tails of its bands. No energy has vibrations or temperature.", "known_errors": "Against 10 measured levels of dangling bonds at Si and SiC under SiO₂, HSE06 was 0.58 eV off on average (28% of the gap). That failed our check, as it did no better between like cases than predicting no change. On Si its +1/0 levels were on average 0.31 eV too low (28%), and its 0/−1 levels 0.13 eV too high (12%). On SiC those of a C adatom over a second-layer C, which may not be the measured centre, were 2.01 eV too high (62%). Against 46 measured levels of main-group defects in bulk crystals, placed in the middle of such stacks' channels, HSE06 gave a value for 43, and was 0.13 eV off on average (7% of the gap). That missed our marks, but beat predicting no change between like cases. Against 24 measured levels of transition metals placed likewise, HSE06 was 0.18 eV off on average (13% of the gap). That passed our check. Against 9 measured levels in insulators, which are less surely assigned, HSE06 gave a value for 7, and was 0.54 eV off on average (8% of the insulator's calculated gap), mostly too low. That missed our marks, but beat predicting no change between like cases. Against 36 measured valence offsets at insulators, HSE06 was 0.73 eV off on average (36% of their size), mostly too low. That missed our marks, but beat predicting no change between like cases. HSE06's isotropic hyperfine couplings were a median of 22% from 9 measured ones. That missed our marks, but beat predicting no change between like cases. A 4×4 k-mesh moved r²SCAN's formation energies of seven defects by up to 0.03 eV (about 1%) in a stack on Si that is 12 Å wide, and a Si vacancy's by 0.18 eV (about 5%) in one of 11 Å. The search for forms had one round unless the method says two, and it can miss a lower one, above all in a glass. After one round, a harder search put some charge over 0.1 eV lower in r²SCAN in 18 of 70 random defects, by 0.55 eV on average (19% of those formation energies) and up to 1.3. After two, a third round did so in 8 of 50 others, by 0.47 eV on average (23% of those formation energies) and up to 1.0. A state with fewer than two unpaired electrons had our DFT code's light search for lower electronic states, and its standard one lowered none of 180 such states. In 139 defects, VASP's r²SCAN levels on the same structures differed by 0.02 eV on average (0.8% of the first layer's HSE06 gap).", "notes": ["At a level outside the gap of Si₀.₇₅Ge₀.₂₅, one of the two charges would in time give its carrier to those bands. It stays at the defect here, since this thin cell's gap is wider or its own atoms hold it."], "conventions": "Edges, levels and orbitals count from each functional's own valence edge of Si₀.₇₅Ge₀.₂₅, where that layer comes nearest to the defect. A formation energy has the Fermi level there, and exchanges atoms with O₂ molecules. Atoms keep their numbers in the clean stack. The near atoms' places count from the defect's centre, with z across the layers. Each is at its periodic image nearest that, so a bond may cross the cell's edge. An IAO charge is an atom's charge in our DFT code's intrinsic atomic orbitals. A distortion includes any shift of whole layers against each other, which so small a cell can exaggerate.", "band_edges_eV": {"HSE06": {"Si₀.₇₅Ge₀.₂₅": {"valence": 0.0, "conduction": 0.9}, "amorphous SiO₂": {"valence": -3.81, "conduction": 3.66}}, "HISS": {"Si₀.₇₅Ge₀.₂₅": {"valence": 0.0, "conduction": 1.16}, "amorphous SiO₂": {"valence": -4.32, "conduction": 4.22}}, "TASK": {"Si₀.₇₅Ge₀.₂₅": {"valence": 0.0, "conduction": 0.82}, "amorphous SiO₂": {"valence": -3.56, "conduction": 4.94}}, "r²SCAN": {"Si₀.₇₅Ge₀.₂₅": {"valence": 0.0, "conduction": 0.55}, "amorphous SiO₂": {"valence": -3.21, "conduction": 3.16}}, "G₀W₀ from HSE06, in the bulk crystal, on HSE06's scale, with no like correction to the defect's levels": {"known_error": "G₀W₀'s edges aren't shown to be better than the hybrids'. It has no vertex terms or vibrations, its gap of Si is 1.41 eV, or 26% over the 1.12 measured at room temperature, and a start from r²SCAN made seven crystals' gaps 6 to 15% narrower.", "Si₀.₇₅Ge₀.₂₅": {"valence": -0.55, "conduction": 0.61}}}, "lowest held charges as the Fermi level rises through the gap of Si₀.₇₅Ge₀.₂₅": {"HSE06": ["0"], "HISS": ["0"], "TASK": ["0"], "r²SCAN": ["0"]}, "charge_transition_levels": [{"charges": "0/−1", "eV": {"HSE06": 2.54, "HISS": 2.88, "TASK": 2.48, "r²SCAN": 2.2}, "against Si₀.₇₅Ge₀.₂₅": {"over the conduction edge": ["HSE06", "HISS", "TASK", "r²SCAN"]}, "in_HSE06": {"both_charges_can_be_the_lowest": false, "mass_weighted_distortion_angstrom_root_u": 10.6, "that without the shift of the whole Si₀.₇₅Ge₀.₂₅ against the rest": 9.5, "note": "The two charges differ in their bonds, so the distortion and any relaxation energy include that rebonding, which may have a barrier.", "from the edges of Si₀.₇₅Ge₀.₂₅, eV": {"over_valence": 2.54, "under_conduction": -1.64}, "from the edges of amorphous SiO₂, eV": {"over_valence": 6.35, "under_conduction": 1.12}, "at the fixed atoms of charge −1": {"vertical_level_eV": 0.42, "relaxation_energy_eV": 2.12}, "eV in a cell of twice the area": 2.59}}, {"charges": "0/−2", "eV": {"HSE06": 1.89, "HISS": 2.29, "TASK": 1.83, "r²SCAN": 1.62}, "against Si₀.₇₅Ge₀.₂₅": {"over the conduction edge": ["HSE06", "HISS", "TASK", "r²SCAN"]}, "in_HSE06": {"both_charges_can_be_the_lowest": true, "mass_weighted_distortion_angstrom_root_u": 12.8, "note": "The two charges differ in their bonds, so the distortion and any relaxation energy include that rebonding, which may have a barrier.", "from the edges of Si₀.₇₅Ge₀.₂₅, eV": {"over_valence": 1.89, "under_conduction": -1.0}, "from the edges of amorphous SiO₂, eV": {"over_valence": 5.71, "under_conduction": 1.77}, "eV in a cell of twice the area": 1.95}}, {"charges": "−1/−2", "eV": {"HSE06": 1.25, "HISS": 1.7, "TASK": 1.19, "r²SCAN": 1.04}, "against Si₀.₇₅Ge₀.₂₅": {"over the conduction edge": ["HSE06", "HISS", "TASK", "r²SCAN"]}, "in_HSE06": {"both_charges_can_be_the_lowest": false, "mass_weighted_distortion_angstrom_root_u": 4.7, "note": "The two charges differ in their bonds, so the distortion and any relaxation energy include that rebonding, which may have a barrier.", "from the edges of Si₀.₇₅Ge₀.₂₅, eV": {"over_valence": 1.25, "under_conduction": -0.35}, "from the edges of amorphous SiO₂, eV": {"over_valence": 5.06, "under_conduction": 2.41}, "at the fixed atoms of charge −2": {"vertical_level_eV": 0.72, "relaxation_energy_eV": 0.53}, "eV in a cell of twice the area": 1.32}}], "U = E(q+1) + E(q−1) − 2E(q), in eV, by q": {"−1": {"HSE06": -1.29, "HISS": -1.18, "TASK": -1.29, "r²SCAN": -1.15}}, "charge_states": [{"charge": "0", "formation_energy_eV": {"HSE06": -3.01, "HISS": -3.31, "r²SCAN": -3.19}, "in_HSE06": {"net_spin_moment_mu_B": 0, "atoms": [{"atom": "O232", "bonds_angstrom": {"Si114": 1.605, "Si103": 1.621}, "bond_angles_degrees": [158.6], "iao_charge": -0.92}, {"atom": "Si103", "bonds_angstrom": {"O232": 1.621, "Si97": 2.291, "Ge87": 2.348, "Ge105": 2.39}, "bond_angles_degrees": [95.1, 107.8, 108.5, 111.5, 115.4, 116.2], "iao_charge": 0.61, "iao_charge_in_the_clean_stack": -0.02}, {"atom": "Si114", "bonds_angstrom": {"O232": 1.605, "O226": 1.626, "Si116": 2.314, "Si120": 2.316}, "bond_angles_degrees": [97.5, 107.5, 108.7, 110.7, 113.1, 118.4], "iao_charge": 1.0, "iao_charge_in_the_clean_stack": 0.52}], "new_bonds_angstrom": {"Si103–O232": 1.62, "Si114–O232": 1.6}, "broken_bonds_angstrom": {"Si103–Si114": 3.17}, "largest_move_of_a_host_atom_angstrom": {"within 5 Å": 0.49, "beyond": 0.26}, "included_correction_for_periodic_images_eV": 0.0, "near_atoms_angstrom": {"O232": [0.0, 0.0, 0.0], "Si114": [0.97, 0.25, 1.25], "Si103": [-0.81, 0.31, -1.37], "O226": [0.06, 0.26, 2.59], "Si97": [-1.98, -1.65, -1.37], "Si120": [2.25, -1.67, 1.03], "O186": [-2.08, -1.24, 1.99], "Ge87": [0.76, 0.39, -3.12], "Si116": [2.03, 2.3, 1.07], "Ge105": [-2.09, 2.31, -1.06], "Si157": [-1.34, -0.36, 3.13], "Si119": [-3.05, -1.45, 0.65], "Si110": [0.78, -3.5, 0.83], "Si99": [-0.55, -3.51, -1.14], "Si98": [3.41, -1.6, -1.05], "Si88": [2.09, -1.61, -3.0], "H121": [-0.15, -3.55, 2.0]}}, "change of HSE06's formation energy in a cell of twice the area, eV": 0.01, "higher_forms_without_the_electronic_search": {"r²SCAN": [{"eV_higher": 0.13, "net_spin_moment_mu_B": 0, "new_bonds_angstrom": {"Si93–O232": 1.63, "Si104–O232": 1.63}, "broken_bonds_angstrom": {"Si93–Si104": 3.2}}, {"eV_higher": 0.92, "net_spin_moment_mu_B": 0, "new_bonds_angstrom": {"Si97–O232": 1.63, "Si103–O232": 1.63}, "broken_bonds_angstrom": {"Si97–Si103": 3.06}}, {"eV_higher": 1.01, "net_spin_moment_mu_B": 0, "new_bonds_angstrom": {"Si103–O232": 1.64, "Si114–Si157": 2.34, "Si114–O232": 1.63, "Si116–O226": 1.63}, "broken_bonds_angstrom": {"Si103–Si114": 3.13, "Si114–Si116": 2.99, "Si157–O226": 3.18}}, {"eV_higher": 1.21, "net_spin_moment_mu_B": 0, "new_bonds_angstrom": {"Si103–O232": 1.63, "Ge105–O232": 1.78}, "broken_bonds_angstrom": {"Si103–Ge105": 3.2}}, {"eV_higher": 1.29, "net_spin_moment_mu_B": 0, "new_bonds_angstrom": {"Ge87–O232": 1.8, "Si103–O232": 1.63}, "broken_bonds_angstrom": {"Ge87–Si103": 3.18}}]}}, {"charge": "−1", "formation_energy_eV": {"HSE06": -0.47, "HISS": -0.43, "r²SCAN": -0.99}, "in_HSE06": {"net_spin_moment_mu_B": 1, "atoms": [{"atom": "O232", "bonds_angstrom": {"Si103": 1.607, "Si114": 1.807}, "bond_angles_degrees": [146.3], "iao_charge": -0.93}, {"atom": "Si116", "bonds_angstrom": {"Si115": 2.314, "Si108": 2.315, "Si114": 2.323}, "bond_angles_degrees": [117.5, 121.0, 121.3], "iao_charge": -0.17, "iao_charge_in_the_clean_stack": 0.51}, {"atom": "Si103", "bonds_angstrom": {"O232": 1.607, "Si97": 2.305, "Ge87": 2.364, "Ge105": 2.41}, "bond_angles_degrees": [98.5, 106.3, 109.9, 110.5, 113.5, 117.0], "iao_charge": 0.64, "iao_charge_in_the_clean_stack": -0.02}, {"atom": "Si114", "bonds_angstrom": {"O226": 1.653, "O176": 1.773, "O232": 1.807, "Si116": 2.323, "Si120": 2.324}, "iao_charge": 1.12, "iao_charge_in_the_clean_stack": 0.52}, {"atom": "O176", "bonds_angstrom": {"Si142": 1.584, "Si114": 1.773}, "bond_angles_degrees": [146.0], "iao_charge": -0.93, "iao_charge_in_the_clean_stack": -0.89}], "new_bonds_angstrom": {"Si103–O232": 1.61, "Si114–O176": 1.77, "Si114–O232": 1.81}, "broken_bonds_angstrom": {"Si103–Si114": 3.27, "Si116–O176": 2.8}, "largest_move_of_a_host_atom_angstrom": {"within 5 Å": 0.96, "beyond": 0.64}, "hirshfeld_spins": {"Si116": 0.48}, "hyperfine_couplings_MHz": [{"atom": "Si116", "isotope": "Si-29", "isotropic": -103.0, "principal_values": [-235.4, -37.4, -36.1]}, {"atom": "Si96", "isotope": "Si-29", "isotropic": -62.3, "principal_values": [-67.6, -60.6, -58.8]}, {"atom": "Si104", "isotope": "Si-29", "isotropic": -43.2, "principal_values": [-46.9, -42.8, -39.8]}, {"atom": "Si108", "isotope": "Si-29", "isotropic": 17.8, "principal_values": [16.1, 17.4, 19.8]}], "localised_orbitals": [{"eV": 0.5, "spin": "up", "filling": 1.0, "share_on_the_near_atoms": 0.56, "largest_shares": {"Si116": 0.41}}], "included_correction_for_periodic_images_eV": 0.03, "near_atoms_angstrom": {"O232": [0.26, -0.03, 0.2], "Si103": [-0.54, 0.38, -1.14], "Si114": [1.28, 0.55, 1.57], "O226": [0.0, 0.49, 2.61], "Si97": [-1.83, -1.52, -1.35], "Si120": [2.28, -1.49, 1.06], "O186": [-2.04, -1.17, 1.98], "Si116": [1.74, 2.51, 0.4], "Ge105": [-1.96, 2.32, -1.02], "Ge87": [0.83, 0.47, -3.06], "Si119": [-2.98, -1.4, 0.63], "Si157": [-1.31, -0.26, 3.11], "Si110": [0.85, -3.34, 0.85], "Si99": [-0.49, -3.43, -1.12], "O176": [2.43, 1.18, 2.77], "Si98": [3.41, -1.49, -1.04], "H121": [-0.11, -3.45, 1.99], "Si88": [2.15, -1.54, -3.02], "Si108": [3.45, 2.45, -1.16], "Si115": [0.63, 4.48, 0.9], "Si142": [2.65, 2.18, 3.98]}}, "change of HSE06's formation energy in a cell of twice the area, eV": 0.06}, {"charge": "−2", "formation_energy_eV": {"HSE06": 0.77, "HISS": 1.27, "r²SCAN": 0.05}, "in_HSE06": {"net_spin_moment_mu_B": 0, "atoms": [{"atom": "O232", "bonds_angstrom": {"Si103": 1.641, "Si114": 1.873}, "bond_angles_degrees": [119.7], "iao_charge": -0.94}, {"atom": "Si103", "bonds_angstrom": {"O232": 1.641, "Ge87": 2.369, "Ge105": 2.414, "Si97": 2.472, "Si116": 2.539}, "iao_charge": 0.57, "iao_charge_in_the_clean_stack": -0.02}, {"atom": "Si114", "bonds_angstrom": {"O226": 1.661, "O176": 1.755, "O232": 1.873, "Si120": 2.318, "Si116": 2.33}, "iao_charge": 1.09, "iao_charge_in_the_clean_stack": 0.52}, {"atom": "Si116", "bonds_angstrom": {"Si114": 2.33, "Si108": 2.352, "Si115": 2.353, "Si103": 2.539}, "bond_angles_degrees": [77.2, 109.8, 113.4, 115.1, 117.5, 118.9], "iao_charge": -0.28, "iao_charge_in_the_clean_stack": 0.51}, {"atom": "O176", "bonds_angstrom": {"Si142": 1.575, "Si114": 1.755}, "bond_angles_degrees": [145.3], "iao_charge": -0.93, "iao_charge_in_the_clean_stack": -0.89}], "new_bonds_angstrom": {"Si103–Si116": 2.54, "Si103–O232": 1.64, "Si114–O176": 1.75, "Si114–O232": 1.87}, "broken_bonds_angstrom": {"Si103–Si114": 3.04, "Si116–O176": 3.06}, "largest_move_of_a_host_atom_angstrom": {"within 5 Å": 1.02, "beyond": 0.65}, "localised_orbitals": [{"eV": 0.78, "spin": "both", "filling": 1.0, "share_on_the_near_atoms": 0.64, "largest_shares": {"Si116": 0.2, "Si97": 0.11, "Si103": 0.08, "Ge87": 0.06}}], "included_correction_for_periodic_images_eV": 0.13, "near_atoms_angstrom": {"O232": [0.23, -0.24, 0.3], "Si103": [-0.23, 0.69, -0.97], "Si114": [1.33, 0.48, 1.63], "Si97": [-1.65, -1.29, -1.35], "Si116": [1.42, 2.27, 0.15], "O226": [0.06, 0.43, 2.7], "Si120": [2.3, -1.55, 1.07], "O186": [-2.07, -1.15, 1.99], "Ge87": [0.84, 0.5, -3.07], "Ge105": [-1.98, 2.36, -1.04], "Si119": [-2.92, -1.35, 0.57], "Si157": [-1.31, -0.27, 3.12], "Si99": [-0.52, -3.34, -1.13], "Si110": [0.84, -3.39, 0.83], "Si98": [3.41, -1.5, -1.05], "O176": [2.47, 1.15, 2.79], "H121": [-0.12, -3.47, 1.98], "Si88": [2.14, -1.52, -3.03], "Si108": [3.38, 2.41, -1.14], "Si115": [0.61, 4.37, 0.85], "Si142": [2.67, 2.17, 3.97]}}, "change of HSE06's formation energy in a cell of twice the area, eV": 0.13, "higher_forms_without_the_electronic_search": {"r²SCAN": [{"eV_higher": 0.74, "net_spin_moment_mu_B": 0, "new_bonds_angstrom": {"Si98–O232": 1.71, "Si114–O232": 1.85}}]}}], "to_add_to_HSE06's_formation_energies_eV": {"with O from amorphous SiO₂ that is in equilibrium with the element Si": 4.29}, "charges_tried_and_not_held": {"HSE06": {"+1": "a hole lay in the stack's own filled states, wholly or in part"}, "r²SCAN": {"+1": "a hole lay in the stack's own filled states, wholly or in part"}}, "agreement_of_the_functionals": {"formation_energies_of_one_sign": "3 of 3"}, "run_times": ["r²SCAN relaxation in our DFT code, 27 runs (231 to 232 atoms): 51 to 822 s each on 16 vCPUs (AMD EPYC, AMD EPYC 9755, Intel Xeon).", "search of the defect's forms with the learned potential PET-MAD, 2 runs (232 atoms): 276 to 359 s each on 16 vCPUs (Intel Xeon).", "r²SCAN single point with a search for lower states in our DFT code, 4 runs (231 to 232 atoms): 132 to 339 s each on 16 vCPUs (AMD EPYC, Intel Xeon).", "r²SCAN rough single points on the proposed forms in our DFT code, 4 runs (232 atoms): 79 to 153 s each on 16 vCPUs (AMD EPYC, Intel Xeon).", "relaxations with a learned potential, and not DFT, 6 runs (232 atoms): 6 to 14 s each on one shared H100.", "HSE06 relaxation in our DFT code, 5 runs (231 to 232 atoms): 279 to 1,977 s each on 16 vCPUs (AMD EPYC, AMD EPYC 9755, Intel Xeon).", "HSE06 single point with a search for lower states in our DFT code (231 atoms): 31 s on one H200.", "HSE06 single point with a search for lower states in our DFT code, 5 runs (232 atoms): 32 to 37 s each on one H100.", "HISS single point with a search for lower states in our DFT code, 3 runs (232 atoms): 47 to 50 s each on one H100.", "HISS single point with a search for lower states in our DFT code (231 atoms): 48 s on one H200.", "TASK single point with a search for lower states in our DFT code, 3 runs (232 atoms): 12 to 14 s each on one H100.", "TASK single point with a search for lower states in our DFT code (231 atoms): 124 s on 16 vCPUs (AMD EPYC).", "r²SCAN relaxation in our DFT code (231 atoms): 12 s on one H100.", "HSE06 relaxation in our DFT code (462 atoms): 39 s on one H200.", "HSE06 relaxation in our DFT code, 3 runs (463 atoms): 36 to 79 s each on one H100."]}